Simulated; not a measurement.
{"formula": "BaRh2Ge4S6", "space_group": "Pbca", "property": "band gap", "method": {"name": "HSE06, without phonons or spin–orbit coupling, but for the values that name the coupling", "program": "dft", "known_error": "In our tests on 13 compounds of Ru, Rh or Os without moments, to which it gave under 2.3 eV, HSE06's gap was always wider than the measured one, by 0.35 eV on average."}, "notes": ["HSE06's band edges were sought on its k-mesh, at points where the ground state's bands lie at or near their edges, and where its own levels pointed to a narrower gap. So a place that symmetry doesn't fix is usually taken from those bands, and is only rough.", "Coordinates of k are in the reciprocal axes of the conventional cell."], "structure": {"cell": {"a": 5.93, "b": 29.333, "c": 5.989}, "sites": [["Ba", "4a", 0, 0, 0], ["Rh", "8c", 0.0126, 0.2005, 0.4953], ["Ge", "8c", 0.0815, 0.6234, 0.9187], ["Ge", "8c", 0.1101, 0.6841, 0.3799], ["S", "8c", 0.0041, 0.5516, 0.0044], ["S", "8c", 0.0119, 0.1135, 0.9625], ["S", "8c", 0.1258, 0.2233, 0.8813]], "relaxed_in": "r²SCAN", "starting_structure": "a measured one from the Crystallography Open Database"}, "values": {"band_gap_eV": 2.06, "gap_type": "direct", "valence_top_at": "near k = (0.4, 0, 0.4)", "conduction_bottom_at": "near k = (0.4, 0, 0.4)", "least_direct_gap_eV": 2.06, "band_gap_with_spin_orbit_eV": 2.05}, "ground_state": {"method": "r²SCAN", "program": "dft", "energy_above_hull_meV_per_atom": 13, "band_gap_eV": 1.59, "magnetic_order": "none"}, "notes_on_the_results": {"notes": ["The gap with spin–orbit coupling is HSE06's, less the 0.01 eV that the coupling takes from the gap in r²SCAN on this structure."]}, "run_times": {"this_property": ["HSE06 single point with band energies (52 atoms, 9 k-points, bands at 8 k-points): 2.7 min on 32 vCPUs (Intel Xeon).", "r²SCAN+SOC single point with band energies (52 atoms, 18 k-points, with a search for the band edges over many further k-points): 1.8 min on 16 vCPUs (AMD EPYC).", "Together these used 1.9 vCPU-hours.", "Of these, the runs added for a study of the band edges with spin–orbit coupling (methods run: r²SCAN+SOC) used 29 vCPU-minutes.", "A calculation may also rest on runs that weren't added for it."]}}